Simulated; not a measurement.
{"formula": "MgBr2", "space_group": "P-3m1", "property": "relaxed structure and ground state", "method": {"name": "revPBE", "program": "dft", "in_general": "The crystal is relaxed with density functional theory in a plane-wave PAW code, using revPBE, a GGA functional, with spin. DFT starts from a learned potential's guess (PET-MAD or PET-OMat) where that lies near the starting structure, and from the starting structure too where the guess goes far. A few collinear magnetic orders are tried wherever a moment survives, and the relaxation keeps the starting symmetry unless such an order lowers it. All this is at 0 K, for perfectly ordered crystals, without zero-point energy, spin–orbit coupling, a Hubbard U or long-range dispersion forces."}, "caution": "Some of these results are doubtful; see the notes after them.", "values": {"volume_Å3_per_atom": 38.56, "density_g_per_cm3": 2.64, "formation_energy_eV_per_atom": -1.49, "band_gap_eV": 4.65, "least_direct_gap_eV": 4.65, "magnetic_order": "none"}, "structure": {"cell": {"a": 3.939, "c": 8.61}, "sites": [["Mg", "1a", 0, 0, 0], ["Br", "2d", "1/3", "2/3", 0.1754]], "relaxed_in": "revPBE", "starting_structure": "a calculated one from the Materials Project", "before_relaxation": {"space_group": "P-3m1", "cell": {"a": 3.857, "c": 6.402}, "sites": [["Mg", "1a", 0, 0, 0], ["Br", "2d", "1/3", "2/3", 0.2335]]}}, "measured": ["Measured at an unlisted temperature: a = 3.810 Å and c = 6.260 Å (Wyckoff, Crystal Structures, volume 1, 1963; COD 9009107). The relaxed volume is 47.0% larger. Only the cell is compared, since that entry's coordinates are uncertain."], "notes_on_the_results": {"notes": ["Relaxed MgBr₂: space group P-3m1, 3 atoms in the primitive cell, 38.56 Å³ per atom, 2.64 g/cm³", "Neighbours: Mg has 6 Br at 2.73 Å [MgBr₆ octahedron]. Br has 3 Mg at 2.73 Å. The shortest Mg–Mg distance is 3.94 Å.", "The strongest bonds, judged by their lengths, form layers, and the shortest contact between those is Br–Br at 6.03 Å.", "DFT ends in this structure from a learned potential's guess, which lay near the starting structure.", "Formation energy: −1.490 eV per atom, from hcp Mg (space group P6_3/mmc) and solid Br₂ (space group Cmce).", "Magnetism: no moments survive from a start with parallel spins.", "Band gap (revPBE): 4.65 eV, direct, at Γ."], "on_the_method": {"caveats": ["Its layers, chains or molecules are all but unbound in this functional, so its volume probably depends on where the relaxation stopped."]}}, "run_times": {"this_calculation": ["revPBE single point (3 atoms, 144 k-points, spin-polarised): 3 s on 4 vCPUs (AMD EPYC).", "revPBE relaxation, 3 runs (3 atoms): from 2 s (108 k-points, 2 steps) to 6 s (144 k-points, 13 steps) on 4 vCPUs (AMD EPYC), summing to 11 s.", "revPBE single point with band energies, 2 runs (3 atoms, 108 k-points): 2 s (bands at 3 k-points) and 3 s (bands at 77 k-points) on 4 vCPUs (AMD EPYC).", "Together these used 76 vCPU-seconds."]}}